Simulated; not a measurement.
{"formula": "DyMoO4Cl", "space_group": "C2/m", "property": "point defect", "of": {"defect": "Dy vacancy"}, "method": {"name": "HSE06 supercell at one k-point, with the atoms held where r²SCAN left them after a search in PBEsol, and corrected for its size", "program": "VASP 6.6.1, with our DFT code for the band gap and the permittivities, and pydefect 0.10.1 for the correction"}, "notes": ["Charges from +1 to −3 were calculated, in a supercell of 56 atoms whose images lie 9.9 Å apart. There, at one mean-value k-point, away from Γ, VASP relaxed 42 defect structures with PBEsol, and then, with r²SCAN, the best at each charge that the defect held. A relaxation stops, often at its first step in the second functional, once it is predicted to gain under 4 meV more in the first or 8 meV in the second, and that gain is counted. One that runs out of steps may have up to 50 meV left. The size correction (after Kumagai and Oba) uses a static permittivity of 8.2 to 9.9 by axis.", "Only the nearest neighbours are listed, so longer bonds may be left out.", "The remaining notes are on the crystal's structure and ground state.", "Dy is calculated as trivalent, with its 4f electrons held in the core, so their moment and levels are left out. Its PAW file is pslibrary's, regenerated with an added f projector that was set by agreement with VASP.", "The gap in r²SCAN is usually too narrow, but the 4f levels that are left out, above all Pr's and Tb's, can really lie inside a wide gap, and make the real one narrower still."], "caution": "Some of these results are doubtful; see the notes after them.", "structure": {"cell": {"a": 10.223, "b": 7.224, "c": 6.82, "beta": 107.25}, "sites": [["Dy", "4i", 0.2229, 0, 0.1105], ["Mo", "4i", 0.3625, 0, 0.7315], ["O", "4i", 0.2953, 0, 0.4654], ["O", "4i", 0.4584, 0, 0.2007], ["O", "8j", 0.1997, 0.3106, 0.1529], ["Cl", "4i", 0.0092, 0, 0.7636]], "relaxed_in": "r²SCAN", "starting_structure": "a calculated one from the Materials Project"}, "values": {"host_band_gap_eV": 3.8, "stable_charges": null, "transition_levels": [{"charges": "+1/-1", "above_valence_band_eV": null, "below_conduction_band_eV": null}, {"charges": "-1/-2", "above_valence_band_eV": 2.15, "below_conduction_band_eV": 1.65}, {"charges": "-2/-3", "above_valence_band_eV": 2.32, "below_conduction_band_eV": 1.49}]}, "ground_state": {"method": "r²SCAN", "program": "our DFT code", "energy_above_hull_meV_per_atom": 0, "magnetic_order_without_4f_moments": "none"}, "notes_on_the_results": {"notes": ["VASP then ran HSE06 on five of the defect's structures and on the perfect cell, with the atoms held. Those are the states that were stable in r²SCAN or might become so, and the hybrid hasn't tested any other charge. The valence-band top is the perfect cell's highest level, moved by r²SCAN's step from its k-point to the true top, and the gap of 3.8 eV is HSE06's by our DFT code. The 4f electrons of Dy are held in the core, so any band edge, level or trapping that they would bring is left out.", "As the Fermi level rises through the gap, the defect's charge seems to go from +1 to −1, then −2, then −3. (+1/−1) isn't settled: at a charge of 0, its hole might trap itself in so polar a crystal, and no distortion that would trap it was calculated. Whatever that state's energy, the charges +1 and −1 cross 0.69 eV above the valence-band top and 3.11 eV below the conduction-band bottom, so the acceptor level is at least that deep. The charge of +1 may not be stable at all, since the state at a charge of 0 may lie lower. (−1/−2) lies 2.15 eV above the valence-band top and 1.65 eV below the conduction-band bottom. (−2/−3) lies 2.32 eV above the valence-band top and 1.49 eV below the conduction-band bottom.", "Counting from the valence-band top, the study from r²SCAN's energies, in the same gap, has (+1/−1) at 0.59 eV; (−1/−2) at 1.87 eV; (−2/−3) at 2.28 eV.", "At a charge of −3, its 6 nearest O (at first 2.28 to 2.56 Å away) move about 0.15 Å outwards, and its 2 nearest Cl (at first 2.70 to 2.75 Å away) move about 0.2 Å outwards. At a charge of −2, with one unpaired electron and 96% of the atoms' spin on two Cl, its 6 nearest O (at first 2.28 to 2.56 Å away) move about 0.15 Å outwards, and its 2 nearest Cl (at first 2.70 to 2.75 Å away) move about 0.25 Å inwards. At a charge of −1, one Cl atom nearby moves 1.1 Å towards the site, and then has 1 Cl at 1.97 Å. At a charge of +1, one Cl atom nearby moves 2.2 Å towards the site, and then has 1 O at 1.66 Å, while one other Cl atom moves 1.6 Å away from the site, and 4 atoms have between them formed 1 Cl–O bond of 1.66 Å and 1 Cl–Cl bond of 2.05 Å.", "At a charge of +1, HSE06 leaves a force of 0.9 eV/Å, net of any in the perfect cell, on an atom, so that state might gain up to some tenths of an eV by relaxing.", "At a charge of +1 and −1 at least one starting structure didn't settle, or rearranged the whole cell, and is left out. At a charge of −1 or above, the vacancy's holes can bond the anions around it in many ways. So further starting structures brought those anions together, or moved one towards the empty site. The most promising new structures, if any, were also relaxed in r²SCAN, and count where it finds them clearly lower. A still lower one isn't ruled out.", "These further numbers aren't settled. By HSE06's own states, at +1, 0, −1, −2 and −3, (0/−1) lies 0.04 eV inside the valence band.", "The charge −2 is stable by only 0.08 eV, which is within this method's error, so it may not be stable at all. In such a compound of Mo, HSE06's gap may be too wide as well as too narrow, and the levels' depths err with it."], "on_the_method": {"known_error": "This sort of defect wasn't checked systematically, but donors' levels deeper than 0.1 eV were 0.3 eV from measured ones on average, and anion vacancies' 0.5 eV."}}, "run_times": {"this_property": ["Our DFT code, r²SCAN single point (14 atoms, 48 k-points): 18 s on 4 vCPUs (Intel Xeon).", "Our DFT code, HSE06 single point with band energies (14 atoms, 48 k-points, bands at 5 k-points): 2.0 min on 16 vCPUs (Intel Xeon).", "Our DFT code, r²SCAN single point with band energies (14 atoms, 84 k-points, bands at 4 k-points): 22 s on 4 vCPUs (Intel Xeon).", "Our DFT code, r²SCAN DFPT Γ-point phonons, permittivity and Born charges with their ground state (14 atoms, 48 k-points): 9.4 min on 16 vCPUs (Intel Xeon).", "pydefect, finite-size charge corrections, 48 runs: 2 to 4 s each on 4 vCPUs, summing to 1.9 min.", "Its runs, timed or not, include those on the perfect crystal, and the semilocal search for the defect's structures."]}}